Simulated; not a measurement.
{"formula": "KC3O3", "space_group": "Fddd", "property": "Seebeck coefficient against doping and temperature", "of": {"carriers": "electrons"}, "method": {"name": "Boltzmann equation at a constant relaxation time, on r²SCAN's bands with spin–orbit coupling", "program": "The DFT code and BoltzTraP2 26.3.1", "known_error": "In our only tests with gaps over 1 eV in r²SCAN, on three oxides and TiCoSb, whose gaps reach 2.2 eV, it fell short of all 14 measured coefficients, typically by a third."}, "notes": ["BoltzTraP2 interpolated the bands from 27 k-points that symmetry leaves distinct, and misses further points near the edges by about 4 meV.", "Each mass is that of one parabolic band with as many electrons and the same conductivity or Seebeck coefficient. Those are of the electrons alone, and count the undoped crystal's own among them.", "The values without an axis are for grains of all orientations side by side.", "While one sign of carrier conducts, the coefficient depends on how the relaxation time changes with energy, and not on its length. The second set of values has scattering in proportion to the density of states, which in doped crystals missed measurements by more, nearly always falling short, and sometimes had the wrong sign.", "Doping only moves the Fermi level in the static crystal's bands, which is crude at 10²¹ per cm³. Phonon drag and polarons are left out, and whether the crystal can be so doped or so heated isn't calculated.", "The remaining notes are on the crystal's structure and ground state.", "The gap in r²SCAN is typically 20 to 30% too narrow, by our tests."], "caution": "Some of these results are doubtful; see the notes after them.", "values": {"net_doping_per_cm3": [1e+18, 1e+19, 1e+20, 1e+21], "seebeck_coefficient_microvolt_per_K": {"300 K": [-704, -506, -310, -126], "600 K": [-769, -570, -372, -175], "900 K": [-607, -602, -407, -208]}, "seebeck_coefficient_with_scattering_by_density_of_states_microvolt_per_K": {"300 K": [-638, -440, -246, -76], "600 K": [-729, -531, -333, -143], "900 K": [-562, -579, -384, -190]}, "seebeck_coefficient_by_axis_microvolt_per_K": {"a": {"300 K": [-689, -490, -294, -113], "600 K": [-757, -558, -360, -164], "900 K": [-548, -592, -397, -199]}, "b": {"300 K": [-717, -519, -323, -140], "600 K": [-780, -582, -384, -185], "900 K": [-597, -606, -410, -210]}, "c": {"300 K": [-707, -509, -312, -125], "600 K": [-769, -570, -372, -174], "900 K": [-651, -606, -410, -213]}}, "conductivity_over_relaxation_time_1e18_per_ohm_m_s": {"300 K": [0.0058, 0.057, 0.56, 4.7], "600 K": [0.0035, 0.035, 0.34, 3.0], "900 K": [0.003, 0.024, 0.24, 2.2]}, "conductivity_over_relaxation_time_by_axis_1e18_per_ohm_m_s": {"a": {"300 K": [0.0053, 0.053, 0.51, 3.9], "600 K": [0.0029, 0.029, 0.28, 2.4], "900 K": [0.0025, 0.019, 0.19, 1.7]}, "b": {"300 K": [0.0044, 0.044, 0.43, 3.8], "600 K": [0.003, 0.029, 0.29, 2.6], "900 K": [0.0027, 0.021, 0.21, 1.9]}, "c": {"300 K": [0.0076, 0.076, 0.75, 6.3], "600 K": [0.0046, 0.046, 0.46, 4.0], "900 K": [0.004, 0.032, 0.32, 2.9]}}, "undoped_seebeck_coefficient_microvolt_per_K": {"900 K": 14}, "undoped_seebeck_coefficient_with_scattering_by_density_of_states_microvolt_per_K": {"900 K": 86}, "undoped_seebeck_coefficient_by_axis_microvolt_per_K": {"a": {"900 K": 136}, "b": {"900 K": 43}, "c": {"900 K": -105}}, "undoped_conductivity_over_relaxation_time_1e18_per_ohm_m_s": {"900 K": 0.0019}, "undoped_conductivity_over_relaxation_time_by_axis_1e18_per_ohm_m_s": {"a": {"900 K": 0.0017}, "b": {"900 K": 0.0017}, "c": {"900 K": 0.0022}}, "undoped_carriers_of_each_sign_per_cm3": {"900 K": 3.8e+17}, "fermi_level_above_the_conduction_band_bottom_eV": {"300 K": [-0.15, -0.09, -0.03, 0.04], "600 K": [-0.37, -0.25, -0.13, 0.0], "900 K": [-0.59, -0.42, -0.24, -0.06]}, "conductivity_mass_in_electron_masses": {"300 K": [4.9, 4.9, 5.0, 6.0], "600 K": [8.1, 8.1, 8.2, 9.4], "900 K": [12, 12, 12, 13]}, "seebeck_mass_in_electron_masses": {"300 K": [5.1, 5.1, 5.1, 4.8], "600 K": [4.2, 4.2, 4.2, 3.8], "900 K": [3.7, 3.7, 3.7, 3.4]}, "highest_power_factor_over_relaxation_time_1e10_W_per_m_K2_s": {"300 K": 8.3, "600 K": 9.3, "900 K": 9.4}, "doping_at_that_power_factor_per_cm3": {"300 K": 5e+20, "600 K": 8e+20, "900 K": 1e+21}, "seebeck_coefficient_at_that_power_factor_microvolt_per_K": {"300 K": -176, "600 K": -194, "900 K": -208}, "gap_of_these_bands_eV": 1.35}, "structure": {"origin_choice": 2, "cell": {"a": 8.412, "b": 12.119, "c": 15.658}, "sites": [["K", "16f", 0.125, 0.2728, 0.125], ["C", "16g", 0.125, 0.125, 0.5305], ["C", "32h", 0.0267, 0.3699, 0.922], ["O", "16g", 0.125, 0.125, 0.4513], ["O", "32h", 0.0953, 0.3613, 0.2891]], "relaxed_in": "r²SCAN", "starting_structure": "a measured one from the Crystallography Open Database"}, "ground_state": {"method": "r²SCAN", "program": "dft", "energy_above_hull_meV_per_atom": 264, "magnetic_order": "none"}, "notes_on_the_results": {"notes": ["The undoped crystal's own electrons and holes change the coefficient by 10 μV/K or more up to 10¹⁸ per cm³ at 900 K, and the second set's often at heavier doping and lower temperature too. Those values hang on the gap, and on giving electrons and holes the same relaxation time. r²SCAN usually makes a gap too narrow. HSE06 gives these bands a gap of 1.79 eV.", "The bands have a gap of 1.35 eV, against a gap of 1.35 eV without spin–orbit coupling.", "Within 0.3 eV of their bottom, the conduction bands have minima at the zone-boundary point k = (0, 1, 0) (one valley), at the zone-boundary point k = (0, 1, 0) (one valley, 0.04 eV higher), at Γ (one valley, 0.13 eV higher), at a point near k = (0, 0.4, 1) (2 valleys, 0.22 eV higher) and further off at other points. Here k is in the reciprocal axes of the conventional cell. Valleys with a barrier of under 15 meV between them count as one.", "The undoped values hang on the gap, and the coefficient above all on the assumption that electrons and holes have the same relaxation time. At 300 and 600 K the gap is too wide for the sums to give them.", "The highest power factor is sought among the dopings of 10¹⁷ to 10²¹ per cm³ that give the coefficient the carriers' own sign, and leave the Fermi level within 0.5 eV of the gap. At 900 K it is still rising at one of those limits."]}, "run_times": {"this_property": ["r²SCAN+SOC single point with band energies, 2 runs (28 atoms, 3×3×3 k-mesh): 21 s (bands at 27 k-points) and 31 s (bands at 40 k-points) on 16 vCPUs (AMD EPYC).", "BoltzTraP2, band interpolation and Boltzmann transport (28 atoms, 8 bands, 27 irreducible k-points): 3 s on 4 vCPUs (Intel Xeon).", "BoltzTraP2, band interpolation and search for valleys (28 atoms, 8 bands, 27 irreducible k-points): 2 s on 4 vCPUs (Intel Xeon).", "Together these used 14 vCPU-minutes."]}}